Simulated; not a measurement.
{"material": "amorphous B₀.₆Al₀.₄O₁.₅ on GaN", "family": "amorphous insulators on GaN and silicon carbide", "design": {"channel": "GaN", "host": "B", "guest": "Al", "share": 0.4, "nitrogen": 0}, "what": "one cell of amorphous B₀.₆Al₀.₄O₁.₅", "formula": "Al20B30O75", "method": "Quenched from the melt with the learned potential PET-MAD, which also gave the vibrations, and relaxed with its cell in r²SCAN (our DFT code). The gap with vibrations is from one snapshot, so its difference from the gap at rest is noisy. A gap is at Γ. It passes over one filled level for every 20 anions, and up to as many empty ones that are spread over fewer than ten atoms. The optical permittivity is from r²SCAN in VASP.", "check_against_measurements": {"summary": "Barriers for holes were compared with 18 photoemission values from three groups, mostly of simple oxides on GaN. A change of insulator within one group's values was 0.63 eV off, against 1.03 eV for predicting no change, but among the metal oxides alone it was hardly better than predicting no change. Barriers for electrons failed the same check (1.6 eV off, no better than no change), and oxynitrides, the interface's own dipole and the other properties are unchecked.", "properties": {"barrier for holes": {"bar": "missed, with an error in a change of 0.63 eV, where 0.5 was allowed and predicting no change gives 1.03", "least_change_taken_as_resolved": "0.65 eV"}}, "failed": {"barrier for electrons": "an error in a change of 1.63 eV, against a bar of 0.50 and 1.60 for predicting no change"}}, "known_limit": "Against 12 measured cases on GaN and SiC, ten of this method's conduction edges were within about 0.8 eV, as often high as low. MgO's was about 3 eV too low, and that of an oxide of Al and Ti 1.5 eV too high. So a change in the barrier for electrons between insulators was no better than predicting none.", "caveats": ["By our own rule, a cell is partly crystallised if its cations' strongest Bragg peak is over half a perfect crystal's. Glassy ones have 0.15 to 0.4 of it, and some lie between.", "The hybrid's gaps of these glasses can miss those of real films by about 2 eV either way. Silica's is 9.9 eV against a measured 8.9 (Afanas'ev and Stesmans, 2000), and MgO's barriers on GaN are 2.3 eV for holes and 0.1 for electrons, against a measured 1.2 and 2.8 (Supardan and colleagues, 2019)."], "quench_ps": 13.8, "partly_crystallised": false, "density_g_cm3": 1.984, "optical_permittivity_zz": 2.187, "gap_ev": {"r2scan": 4.998, "hse06": 6.101, "dielectric_dependent_pbe0": 8.926, "dielectric_dependent_pbe0_with_vibrations": 8.246}, "cations": {"Al": {"anions_around": 4.3, "median_bond_angstrom": 1.786}, "B": {"anions_around": 2.967, "median_bond_angstrom": 1.366}}, "largest_force_left_ev_angstrom": 0.043, "structure_from_learned_potential": {"lattice_angstrom": [[12.007, 0.0, 0.0], [0.0, 12.007, 0.0], [0.0, 0.0, 12.007]], "sites_fractional": [["O", 0.0981, 0.7513, 0.6171], ["O", 0.9273, 0.3296, 0.4323], ["O", 0.0425, 0.8153, 0.7993], ["O", 0.5628, 0.254, 0.9451], ["B", 0.9613, 0.4405, 0.6544], ["B", 0.3479, 0.133, 0.2047], ["Al", 0.7408, 0.959, 0.9595], ["B", 0.9445, 0.7011, 0.3979], ["O", 0.2391, 0.1794, 0.2054], ["O", 0.6054, 0.0093, 0.2227], ["B", 0.1137, 0.8063, 0.7191], ["B", 0.6456, 0.2848, 0.5822], ["B", 0.1152, 0.9217, 0.2324], ["O", 0.6887, 0.8524, 0.4834], ["O", 0.24, 0.3097, 0.6805], ["O", 0.1982, 0.4336, 0.0854], ["O", 0.1597, 0.1143, 0.3857], ["Al", 0.9807, 0.4764, 0.4136], ["B", 0.7242, 0.5533, 0.3368], ["Al", 0.2284, 0.8358, 0.564], ["O", 0.5301, 0.2091, 0.3676], ["B", 0.7003, 0.9573, 0.1992], ["Al", 0.6253, 0.7319, 0.8809], ["Al", 0.3563, 0.5684, 0.3215], ["O", 0.7743, 0.9249, 0.2897], ["Al", 0.762, 0.7981, 0.3791], ["B", 0.6676, 0.1878, 0.9628], ["Al", 0.8332, 0.244, 0.1416], ["O", 0.2233, 0.6213, 0.3254], ["O", 0.0418, 0.4412, 0.2857], ["O", 0.6853, 0.3069, 0.688], ["O", 0.5587, 0.2127, 0.5706], ["O", 0.3771, 0.3811, 0.0388], ["Al", 0.1242, 0.3002, 0.7645], ["O", 0.9572, 0.1451, 0.577], ["B", 0.9555, 0.1813, 0.6918], ["O", 0.6098, 0.9807, 0.6808], ["O", 0.69, 0.6807, 0.0018], ["Al", 0.4836, 0.2926, 0.0769], ["B", 0.7997, 0.315, 0.6924], ["O", 0.6665, 0.0843, 0.9154], ["O", 0.5831, 0.3552, 0.1553], ["O", 0.2743, 0.0808, 0.8248], ["B", 0.545, 0.1635, 0.4688], ["B", 0.8259, 0.674, 0.7979], ["B", 0.7985, 0.6942, 0.0122], ["B", 0.2234, 0.3124, 0.5693], ["O", 0.9312, 0.0862, 0.4046], ["B", 0.1851, 0.3795, 0.9936], ["O", 0.4588, 0.3189, 0.7818], ["O", 0.8567, 0.7059, 0.1058], ["O", 0.9082, 0.6432, 0.7286], ["O", 0.7779, 0.0589, 0.5356], ["O", 0.8987, 0.7198, 0.4982], ["O", 0.0855, 0.7052, 0.2102], ["O", 0.3745, 0.0557, 0.281], ["O", 0.6852, 0.6629, 0.3489], ["O", 0.7376, 0.9303, 0.0989], ["B", 0.5589, 0.66, 0.3861], ["O", 0.8235, 0.5088, 0.3767], ["B", 0.656, 0.3832, 0.2302], ["Al", 0.6553, 0.9741, 0.548], ["B", 0.4477, 0.6241, 0.7812], ["O", 0.955, 0.3258, 0.1464], ["O", 0.4172, 0.9538, 0.8254], ["O", 0.3756, 0.5302, 0.4687], ["O", 0.0347, 0.8259, 0.0353], ["Al", 0.976, 0.66, 0.6067], ["O", 0.1668, 0.9233, 0.3324], ["O", 0.6485, 0.48, 0.2936], ["O", 0.3243, 0.7594, 0.5004], ["O", 0.0487, 0.1777, 0.7492], ["O", 0.4901, 0.6985, 0.8527], ["O", 0.4603, 0.5104, 0.8069], ["B", 0.1816, 0.0013, 0.413], ["O", 0.8635, 0.115, 0.186], ["O", 0.9984, 0.92, 0.2294], ["O", 0.4802, 0.6469, 0.3089], ["B", 0.3162, 0.4309, 0.1194], ["Al", 0.9646, 0.7743, 0.1704], ["O", 0.3494, 0.4686, 0.2167], ["O", 0.8927, 0.7515, 0.3119], ["Al", 0.2669, 0.931, 0.8359], ["O", 0.6339, 0.8799, 0.8929], ["O", 0.2182, 0.859, 0.7161], ["O", 0.4237, 0.1735, 0.1308], ["O", 0.4449, 0.435, 0.6234], ["B", 0.5004, 0.2409, 0.8441], ["Al", 0.0278, 0.2148, 0.4456], ["Al", 0.9543, 0.8301, 0.9102], ["O", 0.1239, 0.2905, 0.5212], ["B", 0.4523, 0.4244, 0.7366], ["Al", 0.8929, 0.0154, 0.2776], ["Al", 0.5698, 0.9861, 0.8131], ["Al", 0.4145, 0.6596, 0.548], ["O", 0.0341, 0.6278, 0.3869], ["O", 0.8568, 0.2241, 0.7294], ["O", 0.0355, 0.4105, 0.7292], ["B", 0.3772, 0.4336, 0.5318], ["Al", 0.7906, 0.3574, 0.3932], ["O", 0.6972, 0.3261, 0.4916], ["O", 0.8691, 0.9411, 0.9046], ["B", 0.0221, 0.345, 0.2329], ["O", 0.1613, 0.3296, 0.9062], ["O", 0.1997, 0.9705, 0.5177], ["O", 0.0712, 0.2458, 0.2905], ["O", 0.9917, 0.5145, 0.5632], ["O", 0.7451, 0.2347, 0.0248], ["Al", 0.515, 0.0707, 0.3129], ["B", 0.3833, 0.0661, 0.8206], ["O", 0.55, 0.6656, 0.4953], ["O", 0.4789, 0.1301, 0.8188], ["O", 0.1763, 0.9187, 0.1383], ["B", 0.1222, 0.6495, 0.2981], ["O", 0.2071, 0.8779, 0.9509], ["O", 0.8677, 0.7046, 0.9101], ["B", 0.8777, 0.089, 0.5096], ["B", 0.1642, 0.1782, 0.2873], ["B", 0.1409, 0.8736, 0.0392], ["O", 0.7526, 0.3192, 0.2526], ["O", 0.3919, 0.6526, 0.6884], ["O", 0.5509, 0.0455, 0.4612], ["O", 0.8513, 0.4087, 0.6533], ["O", 0.7188, 0.6839, 0.7777], ["O", 0.3093, 0.3493, 0.5004]]}, "structure_after_r2scan": {"lattice_angstrom": [[11.978, -0.086, 0.036], [-0.086, 11.976, -0.137], [0.036, -0.137, 12.044]], "sites_fractional": [["O", 0.0915, 0.7612, 0.6078], ["O", 0.9279, 0.3298, 0.4289], ["O", 0.0354, 0.8287, 0.7905], ["O", 0.5652, 0.2514, 0.9467], ["B", 0.9559, 0.4583, 0.6481], ["B", 0.3547, 0.1253, 0.2101], ["Al", 0.735, 0.9493, 0.9748], ["B", 0.9486, 0.6998, 0.3786], ["O", 0.2484, 0.1778, 0.2115], ["O", 0.5936, 0.9614, 0.2412], ["B", 0.1084, 0.8149, 0.712], ["B", 0.6414, 0.2918, 0.5768], ["B", 0.1121, 0.922, 0.2247], ["O", 0.7039, 0.8513, 0.5015], ["O", 0.2352, 0.3396, 0.6814], ["O", 0.2123, 0.4615, 0.0853], ["O", 0.1647, 0.1178, 0.3901], ["Al", 0.9821, 0.4771, 0.4079], ["B", 0.7277, 0.5536, 0.3374], ["Al", 0.2289, 0.8365, 0.56], ["O", 0.5435, 0.1859, 0.3653], ["B", 0.6971, 0.9323, 0.2143], ["Al", 0.6147, 0.7231, 0.8872], ["Al", 0.3618, 0.5694, 0.3264], ["O", 0.7775, 0.9171, 0.3026], ["Al", 0.7743, 0.7937, 0.3954], ["B", 0.6664, 0.1827, 0.9681], ["Al", 0.8345, 0.2389, 0.1426], ["O", 0.2297, 0.6239, 0.3184], ["O", 0.0469, 0.4376, 0.2832], ["O", 0.681, 0.3183, 0.6819], ["O", 0.5593, 0.2118, 0.5678], ["O", 0.376, 0.368, 0.0472], ["Al", 0.1171, 0.3339, 0.7642], ["O", 0.959, 0.1519, 0.5774], ["B", 0.9542, 0.1992, 0.6885], ["O", 0.6233, 0.9836, 0.6934], ["O", 0.6895, 0.6697, 0.9986], ["Al", 0.4844, 0.2833, 0.0824], ["B", 0.7953, 0.3277, 0.6851], ["O", 0.6601, 0.0742, 0.9298], ["O", 0.5858, 0.3502, 0.1557], ["O", 0.2775, 0.0726, 0.8254], ["B", 0.5503, 0.1519, 0.4704], ["B", 0.8095, 0.6801, 0.7846], ["B", 0.7991, 0.6841, 0.0005], ["B", 0.2214, 0.3257, 0.5701], ["O", 0.9347, 0.0841, 0.4059], ["B", 0.1888, 0.4117, 0.9925], ["O", 0.4615, 0.3166, 0.7852], ["O", 0.8664, 0.6897, 0.0878], ["O", 0.8873, 0.662, 0.7058], ["O", 0.776, 0.0699, 0.5343], ["O", 0.8996, 0.7295, 0.478], ["O", 0.0915, 0.7043, 0.2014], ["O", 0.3738, 0.0468, 0.2856], ["O", 0.6909, 0.6621, 0.3598], ["O", 0.7375, 0.9155, 0.112], ["B", 0.5648, 0.662, 0.3954], ["O", 0.8266, 0.5084, 0.3754], ["B", 0.66, 0.383, 0.2278], ["Al", 0.6617, 0.9741, 0.5586], ["B", 0.4306, 0.6179, 0.7908], ["O", 0.9612, 0.3151, 0.146], ["O", 0.4218, 0.9478, 0.8243], ["O", 0.3795, 0.5312, 0.4739], ["O", 0.0363, 0.819, 0.0255], ["Al", 0.9681, 0.6728, 0.5928], ["O", 0.1612, 0.9291, 0.3253], ["O", 0.6525, 0.4838, 0.2868], ["O", 0.3287, 0.7589, 0.5041], ["O", 0.0462, 0.2071, 0.7478], ["O", 0.4782, 0.6837, 0.8697], ["O", 0.4189, 0.5033, 0.8133], ["B", 0.1821, 0.003, 0.4098], ["O", 0.8536, 0.1116, 0.1938], ["O", 0.9955, 0.9172, 0.2207], ["O", 0.4873, 0.6478, 0.3173], ["B", 0.3246, 0.4322, 0.125], ["Al", 0.9672, 0.7655, 0.1583], ["O", 0.3597, 0.4644, 0.2242], ["O", 0.8931, 0.7409, 0.2936], ["Al", 0.2724, 0.9229, 0.8345], ["O", 0.6285, 0.8712, 0.9028], ["O", 0.2174, 0.8597, 0.7115], ["O", 0.4318, 0.1603, 0.1348], ["O", 0.4464, 0.4327, 0.6273], ["B", 0.5016, 0.2387, 0.8463], ["Al", 0.0304, 0.2176, 0.4457], ["Al", 0.9499, 0.8298, 0.9052], ["O", 0.1214, 0.301, 0.523], ["B", 0.4371, 0.4188, 0.7403], ["Al", 0.8917, 0.0112, 0.2781], ["Al", 0.5744, 0.9803, 0.8224], ["Al", 0.4178, 0.6623, 0.5548], ["O", 0.0388, 0.6294, 0.3769], ["O", 0.8527, 0.2389, 0.7222], ["O", 0.0278, 0.4405, 0.728], ["B", 0.3805, 0.4343, 0.535], ["Al", 0.7912, 0.3567, 0.3922], ["O", 0.6903, 0.3344, 0.4858], ["O", 0.8636, 0.9385, 0.9175], ["B", 0.0272, 0.3383, 0.2324], ["O", 0.1556, 0.3667, 0.9047], ["O", 0.2017, 0.9683, 0.5117], ["O", 0.0768, 0.2432, 0.2911], ["O", 0.9881, 0.5266, 0.5546], ["O", 0.7476, 0.2307, 0.0258], ["Al", 0.5132, 0.0437, 0.3247], ["B", 0.3868, 0.0604, 0.82], ["O", 0.5543, 0.6701, 0.5044], ["O", 0.4803, 0.1276, 0.8196], ["O", 0.1755, 0.9164, 0.1315], ["B", 0.1291, 0.6504, 0.2886], ["O", 0.2135, 0.865, 0.9465], ["O", 0.8595, 0.7051, 0.8943], ["B", 0.8786, 0.094, 0.5093], ["B", 0.1711, 0.178, 0.2913], ["B", 0.1434, 0.8666, 0.0325], ["O", 0.7558, 0.3202, 0.251], ["O", 0.393, 0.6561, 0.694], ["O", 0.5487, 0.0325, 0.474], ["O", 0.8475, 0.4204, 0.6439], ["O", 0.7001, 0.6793, 0.775], ["O", 0.3115, 0.3494, 0.5004]]}, "run_times": ["r²SCAN and HSE06 on the channel's crystal in our DFT code (4 atoms): 11 s on 16 vCPUs (Intel Xeon).", "melt, quench and vibrations of the glass with PET-MAD, 6 runs (125 atoms): 2,730 to 4,845 s each on 4 vCPUs (AMD EPYC).", "r²SCAN relaxation of the glass in our DFT code, 6 runs (125 atoms): 120 to 436 s each on 16 vCPUs (AMD EPYC, Intel Xeon).", "levels of the glass in our DFT code, once with HSE06 and twice with dielectric-dependent PBE0, 6 runs (125 atoms): 251 to 324 s each on 16 vCPUs (AMD EPYC, Intel Xeon).", "melt and quench of the insulator on the channel with PET-MAD, 10 runs (312 atoms): 1,306 to 6,150 s each on 16 vCPUs (AMD EPYC, Intel Xeon).", "r²SCAN relaxation of the stack in our DFT code, 10 runs (402 atoms): 336 to 803 s each on 16 vCPUs (AMD EPYC, Intel Xeon)."]}